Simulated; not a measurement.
{"formula": "Rh2CrAl", "space_group": "P4/mmm", "property": "optical response and colour of a metal", "method": {"name": "r²SCAN", "program": "dft", "known_error": "In our tests on 21 metals, its reflectance near 633 nm missed the measured one by 4 percentage points in the median, but by 19 to 28 in copper, TiN and AuAl₂, and in an earlier test by 38 in VN."}, "notes": ["The spectrum is that of independent particles, without local fields or spin–orbit coupling. The free electrons' damping isn't calculated, but taken as 0.1 eV. The transitions between bands are smeared by 0.1 eV, and their lifetimes, which would smooth peaks and dips, are left out.", "A reflectance is a flat surface's at normal incidence, and the colour is that of its mirror reflection in daylight. They and ε are means over polarisations. The film is free-standing and has that mean ε, and the sunlight is AM1.5G. The sphere is far smaller than the wavelength, and a value for a range is a mean over photon energy.", "These are the figures of the magnetic order that is given, and can change much with that order. The plasma energy and colour can be far off if the moments are false.", "The lowest plasmon is taken as the first energy at which ε₁ rises through zero with an ε₂ under 2, or under 5 if that zero is sharp. The strongest peak of energy loss can lie far higher. Over 8 eV ε₁ often grazes zero, so the plasmon can be many eV wide, and another zero could have counted. Its energy hasn't been tested against measurement.", "The remaining notes are on the crystal's structure and ground state.", "r²SCAN puts the magnetic metals Cr, Fe and Co too low in energy beside many of their compounds, so one that has been made can seem unstable, most of all where that element is among its competing phases.", "r²SCAN can give a metal moments that are too large, or that the real one lacks, and can choose the wrong order."], "values": {"unscreened_plasma_energy_of_free_electrons_eV": 3.3, "least_unscreened_plasma_energy_over_polarisations_eV": 3.23, "polarisation_of_plasmon_and_onset": "none, as they are those of the mean ε", "lowest_plasmon_eV": 17.43, "interband_onset_eV": null, "reflectance_percent": {"450 nm": 49, "550 nm": 54, "633 nm": 52, "650 nm": 52}, "permittivity_at_633_nm": {"ε1": 3.3, "ε2": 21}, "interband_ε2": {"0.5 eV": 69, "0.75 eV": 45, "1 eV": 40, "1.25 eV": 35, "1.5 eV": 23, "2 eV": 21, "3 eV": 15, "5 eV": 8.2}, "colour_CIELAB": {"L*": 78, "a*": -2, "b*": 4, "C*": 4}, "sunlight_absorbed_by_an_opaque_piece_percent": 43, "daylight_through_a_10_nm_film_percent": 22, "width_of_hyperbolic_range_eV": 0.0, "absorption_of_a_small_sphere_in_water_um2_per_um3": {"400 to 700 nm": 14, "700 to 1350 nm": 5.2}, "mean_interband_ε2_from_800_to_2500_nm": 40}, "structure": {"cell": {"a": 4.245, "c": 3.009}, "sites": [["Rh", "2e", 0, 0.5, 0.5], ["Cr", "1a", 0, 0, 0], ["Al", "1c", 0.5, 0.5, 0]], "relaxed_in": "r²SCAN", "starting_structure": "a calculated one from the Alexandria database"}, "ground_state": {"method": "r²SCAN", "program": "dft", "energy_above_hull_meV_per_atom": 6, "magnetic_order": "antiferromagnetic"}, "notes_on_the_results": {"notes": ["The free electrons' plasma energy is 3.30 eV (3.2 across c and 3.4 along c). The mean ε₁ first rises through zero at 0.88 eV, but with an ε₂ of 43 that is too damped to count as a plasmon. The lowest zero that is sharp, or has little loss, is the plasmon at 17.43 eV. By axis, the lowest plasmons are: 7.19 eV (a zero at 0.56 eV is too damped) across c and none under 8 eV (a zero at 1.23 eV is too damped) along c.", "The mean ε₂ of the transitions between bands is already over 1 at 0.3 eV, the lowest energy that is looked at, so no onset is given. A clear window, in which it stays under 1 just above the plasmon, is looked for only where the plasmon lies under 5 eV.", "The absorption of a small sphere of it in water has no strong, clear peak between 0.5 and 5 eV, but rises to 65 μm² per μm³ by 5 eV. The sphere's plasmon needs ε₁ near −3.5 and a small ε₂.", "From 0.56 eV to 1.13 eV, ε₁ is negative for one polarisation and positive for another, and that is the widest of several such stretches. But to count as hyperbolic it has to be larger in size than ε₂ in both, and no such range is 0.05 eV wide. Within that stretch it comes nearest at 1.04 eV, where ε is 6.2 + 47i across c and −7.2 + 28i along c."]}, "run_times": {"this_property": ["r²SCAN single point with independent-particle optics (8 atoms, 768 k-points, 384-point k-mesh for the optics, 117 bands, k·p interpolation between the k-points, spin-polarised): 2.0 min on 4 vCPUs (Intel Xeon)."]}}